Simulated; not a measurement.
{"formula": "Y4CSe", "space_group": "C2/c", "property": "magnetic ground state among collinear orders", "method": {"name": "r²SCAN", "program": "dft", "known_error": "On metals with no moment on V to Ni or in an f shell in our tests, it told rightly whether a magnet has a net moment or is an antiferromagnet in 4 of 7, gave moments to 7 of 18 that have no magnetic order, and made weak magnets' moments several times too large. Its competing phases and elements may have used any of our builds. Put on one zero, their energies agreed within 0.13 meV per atom in nine of ten, but about one magnetic run in fifty ended in another state."}, "notes": ["The moments are spins alone, and a site's is that within a sphere whose radius is about 0.4 of its atom's shortest bond.", "A label such as Y1 counts that element's sites, in the structure's order."], "caution": "Some of these results are doubtful; see the notes after them.", "structure": {"cell": {"a": 7.738, "b": 14.916, "c": 6.488, "beta": 124.35}, "sites": [["Y", "8f", 0.2079, 0.1853, 0.2365], ["Y", "8f", 0.2139, 0.0585, 0.7119], ["C", "4e", 0, 0.0633, 0.25], ["Se", "4e", 0, 0.5709, 0.25]], "relaxed_in": "r²SCAN", "starting_structure": "a calculated one from the Alexandria database"}, "values": {"magnetic_order": "antiferromagnetic", "kind_of_order_is_decided_in_this_method": false, "net_moment_μB_per_formula_unit": 0.0, "site_moments_μB": {"Y1": [0.05, -0.05], "Y2": [0.04, -0.04]}, "list_of_orders": [{"order": "the ground state's order", "energy_meV_per_magnetic_atom": -6.9}, {"order": "parallel spins", "energy_meV_per_magnetic_atom": -6.0}, {"order": "no moments", "energy_meV_per_magnetic_atom": 0}]}, "ground_state": {"method": "r²SCAN", "program": "dft", "energy_above_hull_meV_per_atom": 76}, "notes_on_the_results": {"notes": ["By their coarse meshes of k-points, the list's energies can be several meV off.", "The magnetic order is undecided, since the lowest states are too close to rank with confidence. One of them has a net moment of 1.2 μB per formula unit, and the values are for another. Spins are parallel out to 3.32 Å, and opposed in all of the Y2–Y2 pairs at 3.36 Å and in none of the Y1–Y2 pairs at 3.46 Å. The spins form (010) layers 1.8 to 1.9 Å apart, two up and two down. The pairs that Se bridges at over 140° are Y–Se–Y at 5.63 Å (174°), all opposed; and Y–Se–Y at 5.79 Å (173°), all parallel. Only some starts reach its moments, and DFT often gives such a metal moments that the real one lacks, so this one's may not be real.", "This is the lowest state found from eight collinear starts. The list's distances and energies, per Y, are from rougher runs with fewer k-points, on the structure relaxed from parallel spins. With the two compared states relaxed and with the full k-points, this state lies 2.2 meV per Y below parallel spins. Most of the moment lies outside the spheres of the atoms that count as magnetic, so these energies aren't couplings between those atoms' spins."]}}